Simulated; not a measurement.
{"formula": "TaNbSi2As2", "space_group": "P4mm", "property": "orbital make-up of the electronic states", "method": {"name": "r²SCAN, with Löwdin's projections of the states", "program": "our DFT code", "known_error": "In our tests on 61 crystals, our DFT code and VASP agreed within 0.05 eV on a centre and 1 point on a share nine times in ten, but another choice of orbitals often changes a share by 10 to 60% of itself, and typically moves a centre by 0.1 eV, or by 0.3 for an early metal's d and 0.7 for a metal's p."}, "notes": ["Our DFT code projects the states on free atoms' orbitals, made orthogonal by Löwdin's method, and our own script averages over energy, so counts and shares are approximate.", "A shell's centre is the mean energy of the middle 80% of its filled states, over all its element's atoms, and its marks are the means around their 10% and 90% points. Its count includes its share of the bonds, so a formally empty shell has one too.", "Energies are from the Fermi level, and states are counted down to −17 eV. A shell may have gaps between its marks, so its centre is a mean and needn't be a level. Weight in a distant band can pull a mark far out, and the centre too.", "Densities of states are of both spins, and are converged to about 5%, except beside narrow peaks and in dips. Those at the Fermi level are averaged over about 0.1 eV, so beside a steep edge they take in its tail.", "The rest of the states lies in shells that aren't named, such as most elements' outer s, or in no orbital, as between the atoms. Most metals' empty p shells aren't projected on, so their neighbours' counts and shares take in part of that weight.", "These states are calculated without spin–orbit coupling, which would split Ta 5d."], "values": {"filled_shells": {"Ta 5d": {"electrons_per_atom": 4.2, "centre_eV": -3.28, "lower_mark_eV": -8.4, "upper_mark_eV": -1.0}, "Nb 4d": {"electrons_per_atom": 4.5, "centre_eV": -3.11, "lower_mark_eV": -8.0, "upper_mark_eV": -0.9}, "Si 3p": {"electrons_per_atom": 2.8, "centre_eV": null, "lower_mark_eV": null, "upper_mark_eV": -2.0}, "As 4s": {"electrons_per_atom": 1.6, "centre_eV": -11.55, "lower_mark_eV": -13.4, "upper_mark_eV": -7.3}, "As 4p": {"electrons_per_atom": 3.4, "centre_eV": -3.86, "lower_mark_eV": -6.9, "upper_mark_eV": -1.8}}, "states_at_the_fermi_level_per_eV_per_atom": 0.22, "mean_states_per_eV_per_atom_in_ranges_from_the_fermi_level": {"−1.5 to 0 eV": 0.26, "−0.3 to 0 eV": 0.23, "0 to 0.3 eV": 0.22, "0 to 1.5 eV": 0.32}, "shares_at_the_fermi_level_percent": {"Nb 4d": 33, "Ta 5d": 27, "As 4p": 21, "Si 3p": 8, "As 4s": 3, "the rest": 8}, "states_at_the_fermi_level_per_eV_per_atom_of_its_element": {"Ta 5d": 0.35, "Nb 4d": 0.42, "Si 3p": 0.054, "As 4s": 0.022, "As 4p": 0.14}}, "structure": {"cell": {"a": 3.502, "c": 7.893}, "sites": [["Ta", "1a", 0, 0, 0], ["Nb", "1b", 0.5, 0.5, 0.4911], ["Si", "2c", 0.5, 0, 0.7462], ["As", "1a", 0, 0, 0.3582], ["As", "1b", 0.5, 0.5, 0.1322]], "relaxed_in": "r²SCAN", "starting_structure": "a calculated one from the Open Quantum Materials Database"}, "ground_state": {"method": "r²SCAN", "program": "our DFT code", "energy_above_hull_meV_per_atom": 0, "magnetic_order": "none"}, "notes_on_the_results": {"notes": ["Part of Si 3p lies far down, among the s bands, which pull its lower mark down to −10.0 eV, and can pull its centre too, which comes out at −4.67 eV, so neither is given as a value.", "Within 1.5 eV of the Fermi level the density of states, per eV and atom and averaged over about 0.1 eV, is highest (0.71) at the upper end of that range. Within 1.5 eV of the Fermi level it is lowest (0.20) at +0.05 eV."]}, "run_times": {"this_property": ["Our DFT code, r²SCAN single point with density of states (6 atoms, 500 k-points, 3,249-point k-mesh for the density of states): 39 s on 4 vCPUs (AMD EPYC)."]}}